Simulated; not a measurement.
{"formula": "Ti5Si3", "space_group": "P6_3/mcm", "property": "the elastic constants, and the bulk, shear and Young's moduli", "method": {"name": "small strains, starting from the crystal as relaxed in r²SCAN+rVV10", "program": "our DFT code", "run_in": "r²SCAN+rVV10", "as_run": ["Our DFT code strained the relaxed crystal, in r²SCAN+rVV10."], "in_general": "The cell is strained slightly along each independent direction, its atoms are relaxed, and the elastic constants are read from the stresses, in the ground state's own method and magnetic order. The moduli are Hill's means for a dense polycrystal at 0 K. They say how a perfect crystal gives at first, and nothing of when it yields or breaks. Our DFT code, VASP or ABINIT gives the forces and stresses, and our own scripts fit the constants to them. Outside our DFT code they also relax the atoms, and they correct VASP's stress for its cutoff."}, "notes": ["Our DFT code strained the relaxed crystal, in r²SCAN+rVV10."], "values": {"bulk_modulus_in_GPa": 151, "shear_modulus_in_GPa": 104, "Young's_modulus_in_GPa": 254}, "structure": {"cell": {"a": 7.433, "c": 5.096}, "sites": [["Ti", "4d", "1/3", "2/3", 0], ["Ti", "6g", 0.25, 0, 0.25], ["Si", "6g", 0.6078, 0, 0.25]], "relaxed_in": "r²SCAN+rVV10", "starting_structure": "a measured one from the Crystallography Open Database"}, "notes_on_the_results": {"notes": ["Elastic constants in GPa (atoms relaxed under strains of about 2%, x along a and y in the plane of a and b): C₁₁ = 306, C₁₂ = 119, C₁₃ = 55.7, C₃₃ = 290, C₄₄ = 104.", "A polycrystal, by Hill's mean: bulk modulus 151 GPa, shear modulus 104 GPa, Young's modulus 254 GPa, Poisson's ratio 0.22."]}, "run_times": {"this_calculation": ["Our DFT code, r²SCAN+rVV10 relaxation in a fixed cell for the elastic constants, 4 runs (16 atoms, 1,053 k-points): from 35 s (4 steps) to 2.4 min (5 steps) on 16 vCPUs (AMD EPYC), summing to 5.9 min."]}}